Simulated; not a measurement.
{"formula": "Ge", "crystal": "Ge", "space_group": "Fd-3m", "property": "how much a point defect lowers the lattice thermal conductivity", "of": {"defect": "As between the atoms", "charge": -1, "unpaired_electrons": 0, "masses_amu": {"As": 74.9}, "1e20_per_cm3_as_percent_of_the_atoms": 0.23}, "series": ["Defects between the atoms in Ge, at a charge of −1, as scatterers of heat", "As between the atoms in Ge, at each charge, as a scatterer of heat", "As between the atoms in different crystals, at a charge of −1, as a scatterer of heat"], "method": {"programs": "VASP 6.6.1 for the forces, phono3py 4.13 for three-phonon scattering and the Boltzmann equation, FourPhonon 1.3 for four-phonon scattering, and our own scripts for the sum over the three lowest branches, isotope scattering (by Tamura's formula), relaxations, force constants and T-matrix", "steps": ["The defect's spin and starting structure were taken from a separate search of ours in VASP, among several structures. By that search's energies in r²SCAN, set against HSE06's band edges, this is its stable charge for Fermi levels from 0.38 to 0.76 eV above the valence-band top, in a gap of 0.76 eV.", "It was relaxed in r²SCAN in supercells of 64 and 216 sites, and from r²SCAN's structure in HSE06 and in PBEsol in 64, each at that method's own lattice constants, in a uniform background charge. Since one k-point can distort a defect in the small supercell, r²SCAN relaxed it there with 4 symmetric ones, and the force that one alone then leaves was taken out of the other two methods' relaxations. Its distances and stretching constants are given for the large supercell in r²SCAN, and for the small one in the other two.", "In each of those, force constants were calculated for the guest and its first neighbours, and for any far-moved or spin-bearing atoms and their neighbours, by moves of ±0.02 Å, with symmetry used for equivalent atoms. In r²SCAN's small supercell that was done for the nearest 18 atoms, out to about the second neighbours, and every method takes the outer ones' part from there. HSE06 and PBEsol take the change from the small supercell to the large one from r²SCAN. Further out, to about 11 Å, the change in the force constants comes from the defect's strain and the pure crystal's third-order constants.", "Each phonon's rate of scattering is the T-matrix's, which holds to all orders for one defect in an endless crystal (after Mingo and others, 2010). It's averaged over the defect's orientations, multiplied by the concentration, and added to the phonon's other rates. A rate that is given for a frequency is a weighted mean over the phonons within about 12% of it, each scaled to it as the fourth power (or within about 20% and as the square, for the pure crystal's). So near a sharp resonance it can be far from the rate at that very frequency. Mass and bonds interfere, so their separate parts don't add up to the whole. A resonance here is a frequency at which one scattering channel's phase shift rises through an odd multiple of π/2, where that channel scatters as strongly as it can. It may be sharp or very broad, and is counted only if the shift goes on by at least 0.1π before it falls back. The shifts are found with the crystal's spectrum smoothed over about 0.2% of its highest frequency, so a resonance that needs a sharper feature of that spectrum, such as a flat band's edge, isn't counted. In 200 tests on coarser grids of frequencies and wavevectors, 96% gave the same result within 3%. In the others the lowest resonance moved by up to 60%, or was found on only one grid.", "The pure crystal was relaxed in each method, at 0 K and with no thermal expansion. HSE06's was relaxed in r²SCAN with the hybrid's change in the forces and stress added, as found in a supercell of 64 atoms.", "Its harmonic force constants come from moving each atom by ±0.02 Å, in r²SCAN in a supercell of 216 atoms. HSE06's and PBEsol's are those, plus the method's own difference from r²SCAN in 64 atoms. Each supercell has one k-point, away from Γ, and a cutoff of 420 eV. The host's Ge has its d shell in the PAW core.", "Its third- and fourth-order constants were fitted to the forces in small, randomly shaken supercells, in r²SCAN and in PBEsol. HSE06 has no fit of its own. It takes r²SCAN's, with the third order multiplied by 1.01, the ratio of the two methods' cubic forces in one shaken supercell.", "The conductivity is the lattice's alone, with three-phonon, four-phonon and natural isotope scattering, and is a mean over directions unless one is named. Relaxation times were summed over a mesh of 29,791 wavevectors, except in the three lowest branches, which our own script summed over 6,000 distinct ones that crowd towards Γ. There the three- and four-phonon rates are interpolated, with the three-phonon ones near Γ calculated on meshes two and four times as fine. For longer waves than were calculated, both are taken to fall as the square of the frequency. What the full solution of the Boltzmann equation adds to the relaxation times' result was taken from a mesh of 9,261 wavevectors, and the tunnelling between branches was added."], "known_error": "This method missed our pass mark against measurements at 300 K. For 11 impurities that give few free carriers, r²SCAN's added thermal resistivity is typically off by a factor of 1.6, either way, where the mark was 1.5. The worst three are off by 2.5 to 3, and the conductivity itself typically by 22%. Of 21 pairs of their samples that differ clearly, 15 are in the right order. A twelfth impurity gave no result. No interstitial is in that check. It's much worse for dopants that give free carriers. For five in Si, 3C-SiC and GaN, the measured added resistivity is typically four times r²SCAN's, and can be far more, probably because the carriers' own scattering is left out. So these values aren't those of a crystal with that many free carriers. The change in the force constants is cut off beyond the nearest atoms, in every method alike. Against r²SCAN's own forces for a frozen sound wave, on ten dopants, that put the bonds' part of the scattering off by about 10% in the middle of the acoustic band, and by a typical factor of 1.5 (2.7 at worst) at the lowest frequencies tested, either way. Against published calculations of 12 defects, r²SCAN's added resistivity is within 40% for nine. For three shallow dopants it's about two to four times smaller than theirs, which we haven't explained."}, "results": {"r²SCAN": {"mean_conductivity_at_300_K_without_free_carriers_W_per_m_K": {"pure": 57.9, "1e17 per cm³": 57.7, "1e18 per cm³": 56.2, "1e19 per cm³": 47.4, "1e20 per cm³": 26.1, "1e21 per cm³": 8.78}, "defects_per_cm3_that_lower_it_by": {"a tenth": 4.4e+18, "half": 7.5e+19}, "with_1e20_defects_per_cm3": {"fall_at_300_K_percent": 55, "added_thermal_resistivity_at_300_K_m_K_per_kW": 21, "conductivity_at_300_K_with_part_of_the_scattering_W_per_m_K": {"the change of the bonds alone, as if the guest had no mass": 27.5}, "other_conductivities_W_per_m_K": {"at 200 K": {"pure": 90.7, "with_defects": 34.6}, "at 400 K": {"pure": 42.4, "with_defects": 21.3}, "at 600 K": {"pure": 27.0, "with_defects": 15.8}, "with boundaries that limit free paths to 20 nm, at 300 K": {"pure": 8.64, "with_defects": 5.89}, "with boundaries that limit free paths to 100 nm, at 300 K": {"pure": 19.9, "with_defects": 10.1}, "with boundaries that limit free paths to 1000 nm, at 300 K": {"pure": 37.5, "with_defects": 15.3}}, "below_which_half_of_the_heat_is_carried_by_relaxation_times_at_300_K": {"frequency_THz": {"pure": 1.7}, "free_path_nm": {"pure": 270}}, "mean_scattering_rates_of_phonons_at_300_K_per_ns": {"0.5 THz": {"by_the_defects": 0.13, "by_their_bonds_alone": 0.11, "in_the_pure_crystal": 0.72}, "1 THz": {"by_the_defects": 5.3, "by_their_bonds_alone": 4.3, "in_the_pure_crystal": 3.2}, "1.5 THz": {"by_the_defects": 29, "by_their_bonds_alone": 23, "in_the_pure_crystal": 8.7}, "2 THz": {"by_the_defects": 120, "by_their_bonds_alone": 94, "in_the_pure_crystal": 21}, "3 THz": {"by_the_defects": 92, "by_their_bonds_alone": 87, "in_the_pure_crystal": 58}, "4 THz": {"by_the_defects": 36, "by_their_bonds_alone": 45, "in_the_pure_crystal": 55}}}, "lowest_resonance": {"frequency_THz": 1.2}, "the_guest's_neighbours": [{"to": "2 Ge", "distance_Å": 2.38, "stretching_constant_eV_per_Å2": 8.4}, {"to": "1 Ge", "distance_Å": 2.4, "stretching_constant_eV_per_Å2": 8.0}, {"to": "1 Ge", "distance_Å": 3.08, "stretching_constant_eV_per_Å2": 1.1}, {"to": "1 Ge", "distance_Å": 3.13, "stretching_constant_eV_per_Å2": 1.2}, {"to": "1 Ge", "distance_Å": 3.2, "stretching_constant_eV_per_Å2": 1.5}], "principal_stiffnesses_against_moving_that_atom_alone_eV_per_Å2": {"As": [6.4, 9.9, 16.3]}}, "HSE06": {"mean_conductivity_at_300_K_without_free_carriers_W_per_m_K": {"pure": 63.6, "1e17 per cm³": 63.4, "1e18 per cm³": 61.9, "1e19 per cm³": 52.5, "1e20 per cm³": 29.5, "1e21 per cm³": 10.1}, "defects_per_cm3_that_lower_it_by": {"a tenth": 4.6e+18, "half": 8.1e+19}, "with_1e20_defects_per_cm3": {"fall_at_300_K_percent": 54, "added_thermal_resistivity_at_300_K_m_K_per_kW": 18, "conductivity_at_300_K_with_part_of_the_scattering_W_per_m_K": {"the change of the bonds alone, as if the guest had no mass": 31.1}, "other_conductivities_W_per_m_K": {"at 200 K": {"pure": 99.6, "with_defects": 39.3}, "at 400 K": {"pure": 46.5, "with_defects": 23.9}, "at 600 K": {"pure": 29.7, "with_defects": 17.6}, "with boundaries that limit free paths to 20 nm, at 300 K": {"pure": 8.86, "with_defects": 6.07}, "with boundaries that limit free paths to 100 nm, at 300 K": {"pure": 20.7, "with_defects": 10.6}, "with boundaries that limit free paths to 1000 nm, at 300 K": {"pure": 39.8, "with_defects": 16.4}}, "below_which_half_of_the_heat_is_carried_by_relaxation_times_at_300_K": {"frequency_THz": {"pure": 1.7}, "free_path_nm": {"pure": 320}}, "mean_scattering_rates_of_phonons_at_300_K_per_ns": {"0.5 THz": {"by_the_defects": 0.1, "by_their_bonds_alone": 0.09, "in_the_pure_crystal": 0.64}, "1 THz": {"by_the_defects": 3.0, "by_their_bonds_alone": 2.4, "in_the_pure_crystal": 2.8}, "1.5 THz": {"by_the_defects": 56, "by_their_bonds_alone": 53, "in_the_pure_crystal": 8.0}, "2 THz": {"by_the_defects": 120, "by_their_bonds_alone": 91, "in_the_pure_crystal": 18}, "3 THz": {"by_the_defects": 90, "by_their_bonds_alone": 85, "in_the_pure_crystal": 58}, "4 THz": {"by_the_defects": 46, "by_their_bonds_alone": 51, "in_the_pure_crystal": 53}}}, "lowest_resonance": {"frequency_THz": 1.4}, "the_guest's_neighbours": [{"to": "1 Ge", "distance_Å": 2.38, "stretching_constant_eV_per_Å2": 8.9}, {"to": "2 Ge", "distance_Å": 2.4, "stretching_constant_eV_per_Å2": 8.1}, {"to": "1 Ge", "distance_Å": 3.04, "stretching_constant_eV_per_Å2": 1.2}, {"to": "1 Ge", "distance_Å": 3.1, "stretching_constant_eV_per_Å2": 1.2}, {"to": "1 Ge", "distance_Å": 3.15, "stretching_constant_eV_per_Å2": 1.6}, {"to": "1 Ge", "distance_Å": 3.23, "stretching_constant_eV_per_Å2": 0.5}], "principal_stiffnesses_against_moving_that_atom_alone_eV_per_Å2": {"As": [6.7, 10.0, 16.6]}}, "PBEsol": {"mean_conductivity_at_300_K_without_free_carriers_W_per_m_K": {"pure": 48.4, "1e17 per cm³": 48.3, "1e18 per cm³": 47.1, "1e19 per cm³": 39.8, "1e20 per cm³": 22.4, "1e21 per cm³": 7.62}, "defects_per_cm3_that_lower_it_by": {"a tenth": 4.5e+18, "half": 8.1e+19}, "with_1e20_defects_per_cm3": {"fall_at_300_K_percent": 54, "added_thermal_resistivity_at_300_K_m_K_per_kW": 24, "conductivity_at_300_K_with_part_of_the_scattering_W_per_m_K": {"the change of the bonds alone, as if the guest had no mass": 23.3}, "other_conductivities_W_per_m_K": {"at 200 K": {"pure": 77.1, "with_defects": 30.0}, "at 400 K": {"pure": 35.0, "with_defects": 18.1}, "at 600 K": {"pure": 21.8, "with_defects": 13.1}, "with boundaries that limit free paths to 20 nm, at 300 K": {"pure": 7.3, "with_defects": 5.01}, "with boundaries that limit free paths to 100 nm, at 300 K": {"pure": 16.0, "with_defects": 8.35}, "with boundaries that limit free paths to 1000 nm, at 300 K": {"pure": 30.3, "with_defects": 12.8}}, "below_which_half_of_the_heat_is_carried_by_relaxation_times_at_300_K": {"frequency_THz": {"pure": 1.4}, "free_path_nm": {"pure": 370}}, "mean_scattering_rates_of_phonons_at_300_K_per_ns": {"0.5 THz": {"by_the_defects": 0.22, "by_their_bonds_alone": 0.19, "in_the_pure_crystal": 0.77}, "1 THz": {"by_the_defects": 6.3, "by_their_bonds_alone": 5.0, "in_the_pure_crystal": 3.5}, "1.5 THz": {"by_the_defects": 100, "by_their_bonds_alone": 82, "in_the_pure_crystal": 12}, "2 THz": {"by_the_defects": 110, "by_their_bonds_alone": 99, "in_the_pure_crystal": 34}, "3 THz": {"by_the_defects": 100, "by_their_bonds_alone": 94, "in_the_pure_crystal": 80}, "4 THz": {"by_the_defects": 20, "by_their_bonds_alone": 41, "in_the_pure_crystal": 99}}}, "lowest_resonance": {"frequency_THz": 1.3}, "the_guest's_neighbours": [{"to": "1 Ge", "distance_Å": 2.4, "stretching_constant_eV_per_Å2": 8.0}, {"to": "1 Ge", "distance_Å": 2.43, "stretching_constant_eV_per_Å2": 7.1}, {"to": "1 Ge", "distance_Å": 2.44, "stretching_constant_eV_per_Å2": 6.5}, {"to": "1 Ge", "distance_Å": 3.01, "stretching_constant_eV_per_Å2": 1.1}, {"to": "1 Ge", "distance_Å": 3.09, "stretching_constant_eV_per_Å2": 1.1}, {"to": "1 Ge", "distance_Å": 3.14, "stretching_constant_eV_per_Å2": 1.4}, {"to": "1 Ge", "distance_Å": 3.19, "stretching_constant_eV_per_Å2": 0.5}], "principal_stiffnesses_against_moving_that_atom_alone_eV_per_Å2": {"As": [5.9, 7.9, 14.1]}}}, "agreement": "At 300 K, 1e20 of these defects per cm³ lower the mean conductivity by 55% in r²SCAN, 54% in HSE06 and 54% in PBEsol. So the methods roughly agree on the added resistivity, whose largest value is 1.31 times the smallest. The lowest resonance is at 1.2 THz in r²SCAN, 1.4 THz in HSE06 and 1.3 THz in PBEsol.", "structure": {"host": {"cell_in_Å": {"r²SCAN": {"a": 5.68}, "HSE06": {"a": 5.675}, "PBEsol": {"a": 5.701}}, "sites_in_r²SCAN": [["Ge", "8a", 0.125, 0.125, 0.125]], "origin_choice": 2, "starting_structure": "a measured one from the Crystallography Open Database"}, "the_guest's_place_in_r²SCAN_as_fractions_of_the_cell": [0.928, 0.224, 0.022], "nearby_atoms_in_r²SCAN_in_Å_from_the_guest_with_x_along_a_and_y_in_the_plane_of_a_and_b": [["As", 0.0, 0.0, 0.0], ["Ge", 2.07, -1.17, -0.08], ["Ge", -0.54, 0.92, 2.13], ["Ge", -0.75, -2.09, -0.91], ["Ge", -1.85, 2.38, 0.64], ["Ge", -1.93, -0.57, -2.4], ["Ge", 2.91, 0.94, -0.92], ["Ge", 1.16, 2.19, -2.16], ["Ge", -3.18, 0.89, -0.84], ["Ge", -0.3, 0.83, -3.64], ["Ge", -0.31, 3.66, -0.8], ["Ge", 2.68, -2.02, 2.08], ["Ge", 1.18, -3.2, -2.06], ["Ge", -1.81, -0.6, 3.51], ["Ge", -1.88, -3.53, 0.65], ["Ge", 1.13, 2.24, 3.39], ["Ge", -3.2, -1.99, 2.03]]}, "notes": {"on all the methods": ["These values are for this defect alone, spread at random, with no clusters or precipitates. The higher concentrations may be far more than the crystal can dissolve.", "A charged defect comes with free carriers or with other defects that balance its charge, and their own scattering is left out, as is any heat that carriers conduct. For a shallow dopant, the free carriers can scatter more than the dopant does.", "Spin–orbit coupling is left out.", "In r²SCAN, the added resistivity at 1e20 per cm³ changes by 2.4% without the finest mesh of wavevectors, by relaxation times, and by 0.85% if the second neighbours' own force constants come from the strain alone.", "In the small supercell, one k-point leaves a force of up to 0.29 eV/Å in r²SCAN on the structure that was relaxed with several. So the defect feels its periodic images strongly there, and the other methods' differences from r²SCAN are less sure.", "The pure crystal's band gap closes, or nearly so, at Γ in PBEsol. The supercells' k-points avoid Γ, and have a gap.", "The pure crystal's own force constants and scattering rates were calculated once beforehand, in 178 core-hours, which the runs below leave out.", "VASP prints its BRMIX warning once in a charged cell's first, rough run, since that starts from neutral atoms' density. That one is harmless."], "on r²SCAN": ["An atom beside the defect is held so loosely that it would move by 0.18 Å (root mean square) along its softest direction at 300 K, against 0.08 Å in the pure crystal. Harmonic force constants describe that poorly, so these values are rough."]}, "run_times": ["r²SCAN relaxation in VASP, 3 runs (65 to 217 atoms): 120 to 1,085 s each on 32 vCPUs (AMD EPYC).", "r²SCAN relaxation in VASP (65 atoms): 161 s on 16 vCPUs (Intel Xeon).", "r²SCAN force constants in VASP, 2 runs (65 atoms): 1,427 to 2,979 s each on 16 vCPUs (AMD EPYC).", "the change in the force constants, and the supercell's stability, 4 runs: 1 to 2 s each on 4 vCPUs (AMD EPYC, Intel Xeon).", "r²SCAN force constants in VASP, 14 runs (217 atoms): 954 to 2,101 s each on 32 vCPUs (AMD EPYC, Intel Xeon).", "the T-matrix, and the Boltzmann equation in phono3py, 3 runs: 276 to 414 s each on 16 vCPUs (AMD EPYC, Intel Xeon).", "the scattering's phase shifts, for any resonances, 3 runs: 57 to 89 s each on 16 vCPUs (AMD EPYC, Intel Xeon).", "HSE06 relaxation in VASP (65 atoms): 679 s on 16 vCPUs (AMD EPYC).", "HSE06 force constants in VASP, 4 runs (65 atoms): 1,440 to 4,731 s each on 16 vCPUs (AMD EPYC, Intel Xeon).", "PBEsol relaxation in VASP (65 atoms): 114 s on 16 vCPUs (AMD EPYC).", "PBEsol force constants in VASP (65 atoms): 1,289 s on 16 vCPUs (Intel Xeon)."]}